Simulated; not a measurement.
{"formula": "Sr3CaNi", "space_group": "P2_1/m", "property": "Bader charges", "method": {"name": "r²SCAN, with Bader's analysis of the density", "program": "our DFT code", "known_error": "In our tests on over 100 crystals, our DFT code's and VASP's mean charges of an element differed by 0.01 e in the median, and by about 0.3 e at most, in perchlorates, where our DFT code's match a calculation with all the electrons."}, "notes": ["Sites are numbered by element in the order of the structure's list, and are given only where an element's atoms differ by 0.05 e or more.", "A Bader charge is not an oxidation state: in a salt it's usually smaller, and in an alloy it also counts how the atoms share the space.", "Our own script averages the atoms' charges, and gives any maximum of the density on a bond between two like atoms of a non-metal or metalloid to those atoms.", "Electrons between the atoms, as in an electride, count as an atom's unless the density has a maximum there.", "The remaining notes are on the crystal's structure and ground state.", "r²SCAN can give a metal moments that are too large, or that the real one lacks, and can choose the wrong order."], "caution": "The crystal's structure or ground state is in some doubt; see the notes after the results.", "structure": {"cell": {"a": 9.983, "b": 4.142, "c": 10.916, "beta": 105.55}, "sites": [["Sr", "2e", 0.0362, 0.25, 0.1838], ["Sr", "2e", 0.5979, 0.25, 0.7429], ["Sr", "2e", 0.7543, 0.25, 0.4457], ["Ca", "2e", 0.3176, 0.25, 0.9268], ["Ni", "2e", 0.4537, 0.25, 0.4757]], "relaxed_in": "r²SCAN", "starting_structure": "a calculated one from the Alexandria database"}, "values": {"mean_charges_e": {"Sr": 0.74, "Ca": -0.8, "Ni": -1.42}, "charges_of_unlike_sites_e": {"Sr1": 0.28, "Sr2": 0.94, "Sr3": 1.01}, "mean_basin_volumes_Å3": {"Sr": 38.8, "Ca": 66.8, "Ni": 34.2}}, "ground_state": {"method": "r²SCAN", "program": "our DFT code", "energy_above_hull_meV_per_atom": 89, "magnetic_order": "antiferromagnetic", "kind_of_order_is_decided_in_this_method": false}, "notes_on_the_results": {"notes": ["The remaining notes are on the crystal's structure and ground state.", "The magnetic order is undecided, since the lowest states are too close to rank with confidence."]}, "run_times": {"this_property": ["Our DFT code, r²SCAN single point with Bader charges, with its SCF unconverged (20 atoms, 108 k-points, spin-polarised): 14 min on 16 vCPUs (Intel Xeon).", "Our DFT code, r²SCAN single point with Bader charges (20 atoms, 108 k-points, spin-polarised): 13 min on 32 vCPUs (AMD EPYC).", "Together these used 11 vCPU-hours."]}}